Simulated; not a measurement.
{"formula": "MnNb2O6", "space_group": "C2/m", "property": "electric field gradients and quadrupole couplings", "method": {"name": "r²SCAN+U (U = 1.7 eV on Mn)", "program": "dft", "known_error": "In our tests on 74 crystals, none a known magnet or with a U, 83 quadrupole couplings lay typically 10% from the measured ones, but small ones can be far off, and in four salts with nearly degenerate d orbitals Fe's Mössbauer splittings were mostly 1.6 to 3 times too large."}, "notes": ["The gradients are for atoms at rest. Vzz is the tensor's principal value of largest size. A coupling is the size of eQVzz/h, for the isotope's tabulated quadrupole moment Q (Stone, IAEA, INDC(NDS)-0833, 2021). A site's number counts its element's sites in the structure's order.", "The gradients are those of the magnetic state, whose order, uneven filling of the orbitals or slight distortion can give a site a gradient or an asymmetry that the structure's symmetry forbids. Where it makes a site's atoms differ, the largest is given. An NQR line leaves out the hyperfine field of that order, which would split it.", "The remaining notes are on the crystal's structure and ground state.", "In our tests on oxides of divalent Mn or Ni, the gap in r²SCAN with a U was mostly too narrow, by up to 1.8 eV.", "r²SCAN+U can choose the wrong magnetic order, or give one to a crystal that really has none."], "caution": "Some of these results are doubtful; see the notes after them.", "values": {"sites": {"Mn": {"Vzz_1e21_V_per_m2": -6.83, "asymmetry": 0.84, "isotope": "55Mn", "quadrupole_coupling_size_MHz": 54.5, "highest_NQR_line_MHz": 14.8}, "Nb": {"Vzz_1e21_V_per_m2": 6.14, "asymmetry": 0.7, "Vzz_axis": "at 47° to its shortest bond (to O)", "isotope": "93Nb", "quadrupole_coupling_size_MHz": 47.5, "highest_NQR_line_MHz": 7.59}, "O1": {"Vzz_1e21_V_per_m2": 1.24, "asymmetry": 0.77, "isotope": "17O", "quadrupole_coupling_size_MHz": 0.768, "highest_NQR_line_MHz": 0.211}, "O2": {"Vzz_1e21_V_per_m2": -3.48, "asymmetry": 0.89, "isotope": "17O", "quadrupole_coupling_size_MHz": 2.16, "highest_NQR_line_MHz": 0.581}, "O3": {"Vzz_1e21_V_per_m2": 3.24, "asymmetry": 0.68, "isotope": "17O", "quadrupole_coupling_size_MHz": 2.0, "highest_NQR_line_MHz": 0.559}}}, "structure": {"cell": {"a": 9.902, "b": 3.768, "c": 6.8, "beta": 115.3}, "sites": [["Mn", "2a", 0, 0, 0], ["Nb", "4i", 0.1819, 0, 0.6422], ["O", "4i", 0.017, 0, 0.7036], ["O", "4i", 0.3027, 0, 0.4322], ["O", "4i", 0.3452, 0, 0.8992]], "relaxed_in": "r²SCAN+U (U = 1.7 eV on Mn)", "starting_structure": "a calculated one from the Open Quantum Materials Database"}, "ground_state": {"method": "r²SCAN+U", "program": "dft", "energy_above_hull_meV_per_atom": 44, "magnetic_order": "antiferromagnetic"}, "notes_on_the_results": {"notes": ["By Löwdin's projections, Nb's d orbitals hold 3.08 electrons, and dxy + dx²−y² − (dxz + dyz)/2 − dz² is +0.03, with z along the axis of Vzz. These counts move charge from anions to cations, so they compare only between sites with like neighbours, and to about 0.03 electron. A positive imbalance makes Vzz more positive, but uneven p orbitals, which aren't counted, often outweigh it.", "Where the asymmetry is near 1, Vzz's sign and axis say little.", "The remaining notes are on the crystal's structure and ground state.", "The crystal lies 44 meV per atom above another structure of this formula, a measured one (COD 8103682) in space group Pbcn."]}, "run_times": {"this_property": ["r²SCAN+U single point with electric field gradients (18 atoms, 200 k-points, spin-polarised): 24 s on 16 vCPUs (AMD EPYC).", "r²SCAN+U single point (18 atoms, 200 k-points, spin-polarised): 38 s on 16 vCPUs (AMD EPYC).", "Together these used 17 vCPU-minutes."]}}